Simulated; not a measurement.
{"formula": "Er2MgGe2", "space_group": "P4/mbm", "property": "optical response and colour of a metal", "method": {"name": "r²SCAN", "program": "our DFT code", "known_error": "In our tests on 21 metals, its reflectance near 633 nm missed the measured one by 4 percentage points in the median, but by 19 to 28 in copper, TiN and AuAl₂, and in an earlier test by 38 in VN."}, "notes": ["The spectrum is that of independent particles, without local fields or spin–orbit coupling. The free electrons' damping isn't calculated, but taken as 0.1 eV. The transitions between bands are smeared by 0.1 eV, and their lifetimes, which would smooth peaks and dips, are left out.", "A reflectance is a flat surface's at normal incidence, and the colour is that of its mirror reflection in daylight. They and ε are means over polarisations. The film is free-standing and has that mean ε, and the sunlight is AM1.5G. The sphere is far smaller than the wavelength, and a value for a range is a mean over photon energy.", "The 4f electrons of Er are held in the core, so every transition from or to them is missing.", "The lowest plasmon is taken as the first energy at which ε₁ rises through zero with an ε₂ under 2, or under 5 if that zero is sharp. The strongest peak of energy loss can lie far higher. Over 8 eV ε₁ often grazes zero, so the plasmon can be many eV wide, and another zero could have counted. Its energy hasn't been tested against measurement.", "The remaining notes are on the crystal's structure and ground state.", "Er is calculated as trivalent, with its 4f electrons held in the core, so their moment and levels are left out. Its PAW file is pslibrary's, regenerated with an added f projector that was set by agreement with VASP."], "structure": {"cell": {"a": 7.178, "c": 4.188}, "sites": [["Er", "4g", 0.1775, 0.6775, 0], ["Mg", "2b", 0, 0, 0.5], ["Ge", "4h", 0.3763, 0.8763, 0.5]], "relaxed_in": "r²SCAN", "starting_structure": "a calculated one from the Materials Project"}, "values": {"unscreened_plasma_energy_of_free_electrons_eV": 2.81, "least_unscreened_plasma_energy_over_polarisations_eV": 2.46, "polarisation_of_plasmon_and_onset": "along c", "lowest_plasmon_eV": 15.12, "interband_onset_eV": null, "reflectance_percent": {"450 nm": 48, "550 nm": 49, "633 nm": 47, "650 nm": 47}, "permittivity_at_633_nm": {"ε1": 12, "ε2": 19}, "interband_ε2": {"0.5 eV": 16, "0.75 eV": 20, "1 eV": 18, "1.25 eV": 14, "1.5 eV": 15, "2 eV": 19, "3 eV": 15, "5 eV": 8.9}, "colour_CIELAB": {"L*": 75, "a*": -2, "b*": 1, "C*": 2}, "sunlight_absorbed_by_an_opaque_piece_percent": 53, "daylight_through_a_10_nm_film_percent": 22, "width_of_hyperbolic_range_eV": 0.0, "absorption_of_a_small_sphere_in_water_um2_per_um3": {"400 to 700 nm": 11, "700 to 1350 nm": 5.1}, "mean_interband_ε2_from_800_to_2500_nm": 17}, "ground_state": {"method": "r²SCAN", "program": "our DFT code", "energy_above_hull_meV_per_atom": 0, "magnetic_order_without_4f_moments": "none"}, "notes_on_the_results": {"notes": ["The free electrons' plasma energy is 2.81 eV (2.5 across c and 3.4 along c). The plasmon is given for light polarised along c, where the crystal conducts best. That polarisation's ε₁ first rises through zero at 0.77 eV, but with an ε₂ of 17 that is too damped to count as a plasmon. The lowest zero that is sharp, or has little loss, is the plasmon at 15.12 eV.", "Up to 8 eV, the mean ε₂ of the transitions between bands has local peaks of 21 at 0.8 eV and 21 at 2.3 eV. For light polarised along c, the ε₂ of the transitions between bands is already over 1 at 0.3 eV, the lowest energy that is looked at, so no onset is given. A clear window, in which it stays under 1 just above the plasmon, is looked for only where the plasmon lies under 5 eV.", "At 633 nm, depending on the polarisation, it reflects 50% across c and 42% along c, a contrast of 8 points.", "The absorption of a small sphere of it in water has no strong, clear peak between 0.5 and 5 eV, but rises to 61 μm² per μm³ by 5 eV. The sphere's plasmon needs ε₁ near −3.5 and a small ε₂.", "From 2.84 eV to 4.14 eV, ε₁ is negative for one polarisation and positive for another, and that is the widest of several such stretches. But to count as hyperbolic it has to be larger in size than ε₂ in both, and no such range is 0.05 eV wide. Within that stretch it comes nearest at 4.01 eV, where ε is −2.0 + 14i across c and 2.7 + 18i along c."]}, "run_times": {"this_property": ["Our DFT code, r²SCAN single point with independent-particle optics (10 atoms, 252 k-points, 82 empty bands): 38 min on 4 vCPUs (AMD EPYC)."]}}